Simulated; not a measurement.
{"formula": "LuTaO4", "space_group": "C2/c", "property": "point defect", "of": {"defect": "Cl on O's site", "site": ["O", "8f", 0.1612, 0.2887, 0.6608]}, "method": {"name": "r²SCAN supercell at one k-point, searched from several starting structures in PBEsol, relaxed in VASP, given its energies by single points in our DFT code, corrected for its size, and set against HSE06's band edges", "program": "VASP 6.6.1 for the supercells' structures, with our DFT code for their energies, our DFT code for the band edges and the permittivity, and pydefect 0.10.1 for the correction", "known_error": "Twenty donors' levels were 0.15 eV from measured ones on average, but the seven deeper than 0.1 eV were 0.4 off and the worst 1.4; formation energies were 0.5 eV off for Schottky and Frenkel pairs, nearly all in halides, and a like calculation of neutral oxygen vacancies was 0.8 eV off. All those tests but the oxygen vacancies' had VASP's energies for the supercells, and not our DFT code's. The cells weren't relaxed again in our DFT code, which would usually change the energies only slightly. A capture's relaxation and emission peak are more sensitive to that."}, "notes": ["The remaining notes are on the crystal's structure and ground state.", "In a wide-gap oxide of Ti, V, Nb, Ta, Mo or W, the gap in r²SCAN is typically 0 to 15% below the measured edge of absorption, by our tests."], "caution": "Some of these results are doubtful; see the notes after them.", "structure": {"cell": {"a": 6.918, "b": 10.831, "c": 5.025, "beta": 131.04}, "sites": [["Lu", "4e", 0, 0.1314, 0.25], ["Ta", "4e", 0, 0.6033, 0.25], ["O", "8f", 0.1612, 0.2887, 0.6608], ["O", "8f", 0.246, 0.4684, 0.2173]], "relaxed_in": "r²SCAN", "starting_structure": "a calculated one from the Materials Project"}, "values": {"host_band_gap_eV": 5.72, "stable_charges": [1, 0, -1], "further_charges_may_be_stable": true, "transition_levels": [{"charges": "+1/0", "above_valence_band_eV": 4.24, "below_conduction_band_eV": 1.48, "kind": "electron localised at the defect"}, {"charges": "0/-1", "above_valence_band_eV": null, "below_conduction_band_eV": null}], "formation_energy_with_fermi_level_at_valence_band_top_eV": {"+1": -1.57, "0": 2.67, "-1": 7.41}, "formation_energy_with_fermi_level_in_mid_gap_eV": 1.29, "growth_for_these_energies": {"favours_the_defect": "most", "chemical_potentials_from_elements_at_0_K_eV": {"Cl": -2.21, "O": -4.37}, "in_equilibrium_with": ["elemental Ta", "solid LuCl₃ from Alexandria", "solid Ta₄O₅ (structure by analogy)"]}, "unpaired_electrons": {"+1": 0, "0": 1, "-1": 0}, "capture_of_a_carrier": {"charge_before": 0, "captures": "hole", "zero_phonon_line_eV": 4.24, "relaxation_energy_eV": 1.05, "mean_phonon_energy_meV": 64, "huang_rhys_factor": 16.4, "classical_barrier_to_nonradiative_capture_eV": 2.41, "emission_peak_if_radiative_eV": 3.18, "emission_width_at_300_K_eV": 0.66}}, "ground_state": {"method": "r²SCAN", "program": "our DFT code", "energy_above_hull_meV_per_atom": 0, "magnetic_order": "none"}, "notes_on_the_results": {"notes": ["Charges from +1 to −3 were calculated, in a supercell of 60 atoms whose images lie 9.7 Å apart. There, at one mean-value k-point, away from Γ, VASP relaxed 18 defect structures with PBEsol, and then, with r²SCAN, the best at each charge that the defect held. A relaxation stops, often at its first step in the second functional, once it is predicted to gain under 4 meV more in the first or 8 meV in the second, and that gain is counted. One that runs out of steps may have up to 50 meV left. The size correction (after Kumagai and Oba) uses a static permittivity of 14 to 29 by axis. Of two sites it is on the one that is lowest at a charge of +1, by 0.10 eV in PBEsol. Its other charges were started only there, and on another site its levels may differ.", "Aligned by the mean electrostatic potential, HSE06's valence-band top lies 0.74 eV below r²SCAN's, and its conduction-band bottom 0.37 eV above r²SCAN's, whose gap is 4.60 eV with the supercell's settings. These values leave out spin–orbit coupling, which narrows the ground state's gap by 0.05 eV. Unless it is said below, a deep level stays put while those edges move, so its depth changes by that edge's shift.", "The formation energies and levels are from single points in our DFT code with r²SCAN, at the same k-point, on the structures that VASP relaxed: the perfect cell's and the defect's at charges of +1, 0, −1, −2 and −3, and also as the trapped electron distorts it. The elements' energies are our DFT code's too, as the chemical potentials are. The structures, the spins, the orbitals that decide which states count and the relaxation that follows a capture are VASP's. So are r²SCAN's own gap and band edges above, and the energy by which the perfect crystal traps a carrier, which therefore compares only roughly with the energies here.", "At the level (+1/0) the electron is localised on a pair of Ta that were 3.11 Å apart. Its energy is taken from the orbital that it fills, in the distorted cell with that orbital empty, since r²SCAN would spread it out, and moves with the conduction-band bottom from r²SCAN to HSE06. The level (0/−1) isn't settled, since if the localised electron comes out too deep, it comes out too near the conduction band. The crossing (+1/−1) doesn't depend on that, and lies 4.49 eV above the valence-band top.", "At a charge of +1, it has 1 Ta at 2.34 Å, 2 Lu at 2.52 to 2.55 Å and 7 O at 2.72 to 2.82 Å, where O had 1 Ta at 1.86 Å, 2 Lu at 2.25 to 2.32 Å and 7 O at 2.67 to 2.90 Å. At a charge of −1, it has 2 Ta at 2.42 to 2.91 Å, 2 Lu at 2.55 to 2.58 Å and 7 O at 2.76 to 2.88 Å, where O had 2 Ta at 1.86 to 3.03 Å, 2 Lu at 2.25 to 2.32 Å and 7 O at 2.67 to 2.90 Å. At a charge of −2, with one unpaired electron and 70% of the atoms' spin on two Ta, it has 2 Ta at 2.42 to 2.90 Å, 2 Lu at 2.55 to 2.59 Å and 7 O at 2.76 to 2.87 Å, where O had 2 Ta at 1.86 to 3.03 Å, 2 Lu at 2.25 to 2.32 Å and 7 O at 2.67 to 2.90 Å. At a charge of −3, it has 2 Ta at 2.43 to 2.91 Å, 2 Lu at 2.55 to 2.59 Å and 7 O at 2.78 to 2.88 Å, where O had 2 Ta at 1.86 to 3.03 Å, 2 Lu at 2.25 to 2.32 Å and 7 O at 2.67 to 2.90 Å. At a charge of 0 the defect has the localised electron. It is shared by two Ta, which close from 3.11 to 2.92 Å and hold 50% and 22% of its orbital.", "At a charge of 0 the defect can capture a hole from the valence-band top, which frees 4.24 eV. The atoms then move, by 2.5 amu^½ Å in mass-weighted distance, and give 1.05 eV to phonons, so the emission peaks at 3.18 eV. Of that relaxation, 0.37 eV is the correction for the cell's size, mostly for the ions' polarisation beyond it. The motion and its forces are only those within the cell. By the forces that set off that motion, the phonons' mean energy is 64 meV, and so the Huang–Rhys factor is 16. That makes the band 0.61 eV wide at half its height in the cold, and 0.66 eV at 300 K. The two states' parabolas cross 2.4 eV up, which is the classical barrier to capture without light. Any error in HSE06's gap passes into these energies. Stiff modes rule the phonons' mean energy, so the Huang–Rhys factor is a lower bound. The hole is taken from its band's edge, though by this method it first traps itself in this crystal, by 0.37 eV, which would lower the zero-phonon line by as much. In our tests in GaN, this method's emission peaks were 0.15 to 0.9 eV too low.", "At a charge of −3, but for the move of the conduction-band bottom to HSE06's, electrons are bound hardly more deeply than in the perfect crystal, if at all, and may lie on the host. So that charge isn't counted. A charge more negative than −1 would be unusual for this defect, and isn't counted. Its last electrons may be trapped on the host's atoms beside it. By this method an electron also traps itself in the perfect crystal, by 0.64 eV, so no more than the rest of its depth binds it to the defect. Whether a charge more negative than −1 is stable isn't known, since that turns on an energy that this method can't give.", "Cl₂ and O₂ are taken as no richer than at 1000 K and 1 bar, and all else is at 0 K. With the Fermi level less than 1.57 eV above the valence-band top its energy is below zero, so it would form until it had pushed the Fermi level back.", "The charge 0 is stable by only 0.26 eV, which is within this method's error, so it may not be stable at all. Only the nearest neighbours are listed, so longer bonds may be left out. In such a compound of Ta, HSE06's gap may be too wide as well as too narrow, and the levels' depths err with it. The edges' error also passes into the formation energies of charged states, and of those with a shallow or localised carrier.", "Another form of this crystal is 3 meV per atom lower, so this one may be unstable to a distortion that this supercell can't hold.", "At one or more charges, the potentials at the distant atoms, on which the correction for the supercell's size is aligned, disagree among themselves. So that correction is unusually uncertain there, and the values that it's likeliest to spoil aren't given."]}, "run_times": {"this_property": ["Our DFT code, r²SCAN single point, 8 runs: from 8 s (12 atoms, 75 k-points) to 1.9 min (60 atoms, 1 k-point, spin-polarised, charged cell) on 4 vCPUs, summing to 7.7 min.", "Our DFT code, HSE06 single point with band energies (12 atoms, 45 k-points, bands at 4 k-points): 45 s on 16 vCPUs (AMD EPYC).", "Our DFT code, r²SCAN single point with band energies, 2 runs (12 atoms, 147 k-points): 12 s (bands at 4 k-points) and 17 s (bands at 15 k-points) on 4 vCPUs.", "Our DFT code, r²SCAN DFPT Γ-point phonons, permittivity and Born charges with their ground state (12 atoms, 75 k-points, further k-points of its own for the field's response): 20 s on 16 vCPUs (AMD EPYC).", "pydefect, finite-size charge corrections, 23 runs: 2 to 4 s each on 4 vCPUs (AMD EPYC), summing to 63 s.", "Its runs, timed or not, include those on the perfect crystal, and any on an element, but not those behind its hull of competing phases."]}}